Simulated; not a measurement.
{"subject": "A step of wet etching: the Si–Si bond of Si(OH)₃–SiH₃, attacked in water by H₂O₂, as an oxidant, with no further water molecules", "context": "The cluster is a free molecule that stands for one site of silicon, with no lattice to hold it. The etchant is met in peroxide baths. Clusters and etchants are crossed systematically, so this needn't be a workable etch, and one step's rate isn't a film's etch rate.", "cluster_smiles": "O[Si:1](O)(O)[SiH3:2]", "etchant_smiles": "[OH:3][OH:4]", "numbered_atoms": "1 is the centre, 2 leaves it, and 3 or an atom like it attacks, and parts from 4. Protons on N, O, S and halogens are free to move, so the names are of the starting forms.", "total_charge": 0, "method": {"search": "A learned potential (OrbMol-v2), with a correction for the solvent that we fitted to DFT, searched at random for the complexes, intermediates and saddles, with protons passing directly or by way of the other molecules. It kept only paths on which the named etchant breaks the named bond, though a water may bind the centre too, and which leave the cluster's other bonds whole. So an attack by another of the molecules, on another bond or on a capping group may be faster. Most of that search ran on a quicker network that we taught to copy the potential, which then refined the lowest. All structures are closed shells, so no path by way of radicals, or of the solid's own electrons and holes, was searched.", "structures_and_vibrations": "B3LYP-D4 in PySCF, in a C-PCM continuum of water with SMD's radii (but at least 2 Å for metals), then converged the lowest candidates, followed each saddle downhill to both its ends by relaxations in short steps, and gave the vibrations, by differences of its forces. Its basis is def2-SVP on H to F, and def2-TZVP on heavier atoms without the main groups' f functions, with diffuse functions on N, chalcogens and halogens. Every structure, vibration and energy here is from DFT or beyond. ", "energies": "Final energies are single points by PySCF, in the def2-TZVPD basis with density fitting, in SMD's continuum of water at 25 °C, with SMD18's radii for Br and I and at least 2 Å for each metal. Elements past Kr have def2's scalar-relativistic core potentials, and there is no other relativity, no spin–orbit coupling and no counterpoise correction. The second continuum is C-PCM, with 1.2 times the van der Waals radii (1.32 Å for H, and at least 2.4 Å for metals) and no surface tensions. The values in a vacuum are on the same structures. There most ions with two or more negative charges don't bind their last electrons, which only the basis holds in. CCSD(T) is a composite estimate of its basis limit in a vacuum, with ωB97M-V's solvation energy added: Hartree–Fock in quadruple zeta, MP2's correlation extrapolated from triple and quadruple zeta (both by PySCF), and Psi4's DLPNO-CCSD(T) less its local MP2 in triple zeta, with its normal cut-offs, but for a tight one on pairs and looser ones on triples. The bases are jun-cc-pV(n+d)Z for H, B to F and Al to Cl, cc-pwCVnZ for the d block, and aug-cc-pwCVnZ less its highest diffuse shell for the heavier p block, with core potentials from Cu on. The d block's outer cores and the heavier p block's d shells are correlated, and other cores are frozen. On 14 small reactions of ours, the local approximation was 0.014 eV (0.6% of their mean size) from canonical CCSD(T) on average, and at most 0.04 eV (3%), and bound every complex a little too weakly.", "charges_and_bond_orders": "Charges, Wiberg's bond orders (both in intrinsic atomic orbitals) and frontier levels are ωB97M-V's in SMD. Atoms are numbered by their lines in that point's own structure, and angles are in degrees.", "free_energies": "A free energy adds to each method's energy the zero-point and thermal terms of a rigid rotor and harmonic oscillator, with Grimme's free-rotor entropy for soft modes, at 1 mol/L. Each state is the lowest arrangement that was found for it, with no symmetry number or entropy of conformers, so values are for one bond. Changes of conformer and of hydrogen bonds, the moves of protons away from an intermediate's centre or within the reactants' and products' complexes, and a metal's uptake of water are all taken to be fast.", "barriers_and_rates": "The barrier is the largest rise in free energy along the path, from the separate reactants, their complex, or any intermediate that is reached before that rise's top. B3LYP-D4, with estimated thermal terms, judges which minima off the path are so reached. But where such a minimum seemed deep enough to raise the barrier, and its way in lay within about 30 kJ/mol of that top, ωB97M-V at 25 °C settles it for all methods. Every method's barrier is along the path that is lowest by ωB97M-V, which needn't be its own lowest. Rates are Eyring's, with no tunnelling or recrossing. The continuum is that of pure water at 25 °C at every temperature, which is a rough stand-in for a hot or concentrated bath, and its own entropy is counted in the energy. Bringing molecules together costs a gas's entropy here, so a barrier from the separate reactants probably grows too fast with temperature, by roughly 15 kJ/mol in 100 K, and these rates give no reliable activation energy."}, "known_errors": "These calculations missed their check against measurements, in every method. On 31 measured rates of molecules in water, ωB97M-V's barriers are 13 kJ/mol (17%) off on average, which is over a hundredfold in rate. It orders 49 of 53 clearly different pairs of molecules' rates rightly, but its differences are about as far off as the measured ones are large. Against 19 etch rates of Si, Ge and their compounds, each taken as one site's barrier, it's 27 kJ/mol (30%) off, and orders only 16 of 21 clear pairs rightly, so it doesn't predict selectivities. Its 22 activation energies are 30 kJ/mol (51%) too low on average. No molecule tested an oxidation, fluoride's attack on Si, or any bond of Si or Ge but Si–O, and nothing tested HfO₂, ZrO₂, a low-k film or any III–V compound but AlN. For Si–Si and Si–H bonds, ωB97M-V's barriers are 4 kJ/mol (5%) off on average against five etch rates of silicon, in baths with no oxidant. In our oxidations by peroxides, ωB97M-V is on average 14 kJ/mol (about 12% of the barrier) above CCSD(T) at 100 highest saddles whose O–O is over 1.7 Å, by up to 49, but on average level with it at 292 shorter ones. So a barrier with a long O–O is probably too high, and its choice between two mechanisms with unlike O–O lengths is unreliable. The products' complex is the lowest oxidised form that was found, which may lie further steps beyond the last saddle. In our own tests, three new searches in place of the one, with an earlier and less thorough way of following them up, moved 102 barriers by 4 kJ/mol (6%) on average, 13 of them by over 10, and by at most 26. Converging and vibrating the structures again in a triple-zeta basis on every atom moved 21 smaller cases' barriers by 1.2 kJ/mol (1.4%) on average, and by at most 4. The forces leave out the grid's response. Adding it, on a finer grid, moved 34 structures' free energies by 0.3 kJ/mol on average (0.4% of a typical barrier), and by at most 3.", "separate_reactants": {"about": "The zero of every level is the cluster alone at 1 mol/L, and the etchant together with its waters at 1 mol/L, each in the continuum.", "cluster": {"centre": "Si2", "centre's_charge": 1.56, "centre's_neighbours": [{"atoms": "Si2–Si5", "group": "SiH₃, which leaves", "length_ang": 2.341, "bond_order": 0.9, "charge": 0.3}, {"atoms": "Si2–O1", "group": "OH", "length_ang": 1.649, "bond_order": 0.74, "charge": -0.91, "hydrogen_bonds_accepted": 0, "angle_from_the_leaving_atom": 114}, {"atoms": "Si2–O3", "group": "OH", "length_ang": 1.648, "bond_order": 0.76, "charge": -0.91, "hydrogen_bonds_accepted": 0, "angle_from_the_leaving_atom": 105}, {"atoms": "Si2–O4", "group": "OH", "length_ang": 1.649, "bond_order": 0.74, "charge": -0.91, "hydrogen_bonds_accepted": 0, "angle_from_the_leaving_atom": 114}], "highest_filled_eV": -10.131, "lowest_empty_eV": 0.69}, "etchant_with_its_waters": {"molecules": "H₂O₂", "highest_filled_eV": -11.166}}, "mechanism": "oxidation in several steps", "lowest_path_found": [{"point": "the reactants' complex", "molecules": "Si₂H₆O₃ + H₂O₂", "free_energy_at_25_C_kJ_per_mol": {"ωB97M-V": 20.9, "PBE0-D3(BJ)": 18.5, "r²SCAN-D4": 17.7, "LC-ωPBE-D3(BJ)": 23.3, "CCSD(T)": 21.0, "ωB97M-V in C-PCM": 19.1}, "energy_without_thermal_terms_by_ωB97M-V_kJ_per_mol": -24.1, "centre": "Si2", "centre's_charge": 1.55, "centre's_neighbours": [{"atoms": "Si2–Si5", "group": "SiH₃, which leaves", "length_ang": 2.338, "bond_order": 0.91, "charge": 0.31}, {"atoms": "Si2–O1", "group": "OH", "length_ang": 1.665, "bond_order": 0.7, "charge": -0.88, "hydrogen_bonds_accepted": 1, "angle_from_the_leaving_atom": 113}, {"atoms": "Si2–O3", "group": "OH", "length_ang": 1.644, "bond_order": 0.77, "charge": -0.91, "hydrogen_bonds_accepted": 0, "angle_from_the_leaving_atom": 106}, {"atoms": "Si2–O4", "group": "OH", "length_ang": 1.639, "bond_order": 0.77, "charge": -0.93, "hydrogen_bonds_accepted": 0, "angle_from_the_leaving_atom": 113}], "imaginary_modes_counted_as_real_per_cm": ["10i"]}, {"point": "saddle 1", "what": "Between the two ends of its descents, Si2–O7 forms and H15 moves from O6 to O4.", "unstable_mode_per_cm": "315i", "that_mode_mostly_changes": ["O4–H15", "O6–H15"], "free_energy_at_25_C_kJ_per_mol": {"ωB97M-V": 121.7, "PBE0-D3(BJ)": 121.3, "r²SCAN-D4": 112.0, "LC-ωPBE-D3(BJ)": 126.5, "CCSD(T)": 131.2, "ωB97M-V in C-PCM": 125.4}, "energy_without_thermal_terms_by_ωB97M-V_kJ_per_mol": 76.4, "centre": "Si2", "centre's_charge": 1.52, "centre's_neighbours": [{"atoms": "Si2–Si5", "group": "SiH₃, which leaves", "length_ang": 2.329, "bond_order": 0.9, "charge": 0.32}, {"atoms": "Si2–O1", "group": "OH", "length_ang": 1.682, "bond_order": 0.69, "charge": -0.93, "hydrogen_bonds_accepted": 0, "angle_from_the_leaving_atom": 101}, {"atoms": "Si2–O3", "group": "OH", "length_ang": 1.659, "bond_order": 0.74, "charge": -0.91, "hydrogen_bonds_accepted": 0, "angle_from_the_leaving_atom": 122}, {"atoms": "Si2–O4", "group": "OH", "length_ang": 1.724, "bond_order": 0.58, "charge": -0.8, "hydrogen_bonds_accepted": 1, "angle_from_the_leaving_atom": 118}, {"atoms": "Si2–O7", "group": "O(O)", "length_ang": 2.201, "bond_order": 0.27, "charge": -0.58, "hydrogen_bonds_accepted": 0, "angle_from_the_leaving_atom": 78}], "other_changing_bonds": [{"atoms": "O4–H15", "length_ang": 1.288, "bond_order": 0.33}, {"atoms": "O6–H15", "length_ang": 1.135, "bond_order": 0.49}]}, {"point": "intermediate 1", "what": "an adduct", "molecules": "Si₂H₈O₅", "free_energy_at_25_C_kJ_per_mol": {"ωB97M-V": 76.9, "PBE0-D3(BJ)": 77.2, "r²SCAN-D4": 66.0, "LC-ωPBE-D3(BJ)": 85.7, "CCSD(T)": 79.6, "ωB97M-V in C-PCM": 75.9}, "energy_without_thermal_terms_by_ωB97M-V_kJ_per_mol": 25.8, "centre": "Si2", "centre's_charge": 1.53, "centre's_neighbours": [{"atoms": "Si2–Si5", "group": "SiH₃, which leaves", "length_ang": 2.383, "bond_order": 0.83, "charge": 0.28}, {"atoms": "Si2–O1", "group": "OH₂", "length_ang": 2.059, "bond_order": 0.3, "charge": -0.7, "hydrogen_bonds_accepted": 0, "angle_from_the_leaving_atom": 172}, {"atoms": "Si2–O3", "group": "OH", "length_ang": 1.67, "bond_order": 0.71, "charge": -0.91, "hydrogen_bonds_accepted": 0, "angle_from_the_leaving_atom": 104}, {"atoms": "Si2–O4", "group": "OH", "length_ang": 1.66, "bond_order": 0.73, "charge": -0.91, "hydrogen_bonds_accepted": 0, "angle_from_the_leaving_atom": 96}, {"atoms": "Si2–O7", "group": "O(O)", "length_ang": 1.717, "bond_order": 0.66, "charge": -0.55, "hydrogen_bonds_accepted": 0, "angle_from_the_leaving_atom": 86}]}, {"point": "saddle 2", "what": "Between the two ends of its descents, Si5–O7 forms, Si2–Si5 breaks, O6–O7 breaks and H14 moves from O1 to O6.", "unstable_mode_per_cm": "470i", "that_mode_mostly_changes": ["O6–O7", "Si5–O7"], "free_energy_at_25_C_kJ_per_mol": {"ωB97M-V": 104.0, "PBE0-D3(BJ)": 89.9, "r²SCAN-D4": 55.2, "LC-ωPBE-D3(BJ)": 125.2, "CCSD(T)": 95.3, "ωB97M-V in C-PCM": 103.9}, "energy_without_thermal_terms_by_ωB97M-V_kJ_per_mol": 54.8, "centre": "Si2", "centre's_charge": 1.62, "centre's_neighbours": [{"atoms": "Si2–Si5", "group": "SiH₃, which leaves", "length_ang": 2.462, "bond_order": 0.65, "charge": 0.29}, {"atoms": "Si2–O1", "group": "OH₂", "length_ang": 1.874, "bond_order": 0.4, "charge": -0.69, "hydrogen_bonds_accepted": 0, "angle_from_the_leaving_atom": 160}, {"atoms": "Si2–O3", "group": "OH", "length_ang": 1.662, "bond_order": 0.71, "charge": -0.91, "hydrogen_bonds_accepted": 0, "angle_from_the_leaving_atom": 101}, {"atoms": "Si2–O4", "group": "OH", "length_ang": 1.66, "bond_order": 0.72, "charge": -0.91, "hydrogen_bonds_accepted": 0, "angle_from_the_leaving_atom": 102}, {"atoms": "Si2–O7", "group": "O(O)", "length_ang": 1.689, "bond_order": 0.7, "charge": -0.58, "hydrogen_bonds_accepted": 0, "angle_from_the_leaving_atom": 72}], "other_changing_bonds": [{"atoms": "Si5–O7", "length_ang": 2.514, "bond_order": 0.17}, {"atoms": "O6–O7", "length_ang": 1.648, "bond_order": 0.77}]}, {"point": "the products' complex", "molecules": "Si₂H₆O₄ + H₂O", "free_energy_at_25_C_kJ_per_mol": {"ωB97M-V": -538.1, "PBE0-D3(BJ)": -515.4, "r²SCAN-D4": -530.6, "LC-ωPBE-D3(BJ)": -525.6, "CCSD(T)": -547.7, "ωB97M-V in C-PCM": -539.6}, "energy_without_thermal_terms_by_ωB97M-V_kJ_per_mol": -585.1, "centre": "Si2", "centre's_charge": 1.95, "centre's_neighbours": [{"atoms": "Si2–Si5", "group": "SiH₃(O), which leaves", "length_ang": 3.142, "bond_order": 0, "charge": 1.05}, {"atoms": "Si2–O1", "group": "OH", "length_ang": 1.623, "bond_order": 0.78, "charge": -0.94, "hydrogen_bonds_accepted": 0}, {"atoms": "Si2–O3", "group": "OH", "length_ang": 1.643, "bond_order": 0.74, "charge": -0.92, "hydrogen_bonds_accepted": 0}, {"atoms": "Si2–O4", "group": "OH", "length_ang": 1.635, "bond_order": 0.75, "charge": -0.91, "hydrogen_bonds_accepted": 0}, {"atoms": "Si2–O7", "group": "O(Si)", "length_ang": 1.625, "bond_order": 0.71, "charge": -1.03, "hydrogen_bonds_accepted": 0}]}], "barrier": {"at_25_C_kJ_per_mol": {"ωB97M-V": 121.7, "PBE0-D3(BJ)": 121.3, "r²SCAN-D4": 112.0, "LC-ωPBE-D3(BJ)": 126.5, "CCSD(T)": 131.2, "ωB97M-V in C-PCM": 125.4}, "range_over_the_methods_kJ_per_mol": 19.2, "that_range_as_percent_of_ωB97M-V's_barrier": 16, "by_ωB97M-V_it_runs": "from the separate reactants to saddle 1", "its_parts_by_ωB97M-V_kJ_per_mol": {"energy_in_a_vacuum": 81.0, "the_continuum": -4.6, "zero_point_energy": 1.4, "thermal_enthalpy": -3.2, "minus_T_times_entropy": 47.1}, "the_same_rise_by_the_structures'_B3LYP-D4_kJ_per_mol": 124.1}, "rates": [{"celsius": 25, "barrier_by_ωB97M-V_kJ_per_mol": 121.7, "log10_of_the_rate_per_second_with_1_mol_per_L_of_etchant": {"ωB97M-V": -8.5, "PBE0-D3(BJ)": -8.5, "r²SCAN-D4": -6.8, "LC-ωPBE-D3(BJ)": -9.4, "CCSD(T)": -10.2, "ωB97M-V in C-PCM": -9.2}, "log10_of_the_dilute_rate_constant_from_the_separate_reactants_by_ωB97M-V_L_per_mol_s": -8.5}, {"celsius": 80, "barrier_by_ωB97M-V_kJ_per_mol": 130.5, "log10_of_the_rate_per_second_with_1_mol_per_L_of_etchant": {"ωB97M-V": -6.4, "PBE0-D3(BJ)": -6.4, "r²SCAN-D4": -5.0, "LC-ωPBE-D3(BJ)": -7.1, "CCSD(T)": -7.8, "ωB97M-V in C-PCM": -7.0}}], "another_path": {"mechanism": "oxidation in one step", "points": ["the reactants' complex", {"point": "saddle 3", "what": "Between the two ends of its descents, Si2–O7 forms, Si5–O7 forms, Si2–Si5 breaks, O6–O7 breaks and H15 moves from O7 to O6.", "unstable_mode_per_cm": "511i", "that_mode_mostly_changes": ["O6–O7", "Si5–O7"], "free_energy_at_25_C_kJ_per_mol": {"ωB97M-V": 156.6, "PBE0-D3(BJ)": 132.7, "r²SCAN-D4": 84.8, "LC-ωPBE-D3(BJ)": 186.5, "CCSD(T)": 130.2, "ωB97M-V in C-PCM": 158.4}, "energy_without_thermal_terms_by_ωB97M-V_kJ_per_mol": 112.3, "centre": "Si2", "centre's_charge": 1.66, "centre's_neighbours": [{"atoms": "Si2–Si5", "group": "SiH₃, which leaves", "length_ang": 2.52, "bond_order": 0.56, "charge": 0.36}, {"atoms": "Si2–O1", "group": "OH", "length_ang": 1.653, "bond_order": 0.73, "charge": -0.91, "hydrogen_bonds_accepted": 0, "angle_from_the_leaving_atom": 116}, {"atoms": "Si2–O3", "group": "OH", "length_ang": 1.681, "bond_order": 0.66, "charge": -0.91, "hydrogen_bonds_accepted": 0, "angle_from_the_leaving_atom": 88}, {"atoms": "Si2–O4", "group": "OH", "length_ang": 1.649, "bond_order": 0.74, "charge": -0.91, "hydrogen_bonds_accepted": 0, "angle_from_the_leaving_atom": 124}, {"atoms": "Si2–O7", "group": "OH(O)", "length_ang": 1.874, "bond_order": 0.43, "charge": -0.45, "hydrogen_bonds_accepted": 0, "angle_from_the_leaving_atom": 70}], "other_changing_bonds": [{"atoms": "Si5–O7", "length_ang": 2.586, "bond_order": 0.19}, {"atoms": "O6–O7", "length_ang": 1.748, "bond_order": 0.64}]}, "the products' complex"], "barrier_at_25_C_kJ_per_mol": {"ωB97M-V": 156.6, "PBE0-D3(BJ)": 132.7, "r²SCAN-D4": 84.8, "LC-ωPBE-D3(BJ)": 186.5, "CCSD(T)": 130.2, "ωB97M-V in C-PCM": 158.4}}, "net_reaction": {"about": "That bond's reaction with the neutral reagent, between separate molecules in the continuum with no explicit water, each at 1 mol/L but for water, which is pure. The path's own products may differ from these, as by taking up water. Against eight measured equilibria, ωB97M-V's net reactions are 28 kJ/mol (109%) too favourable for the four in which HF replaces a borate's OH, and 6 (47%) off on average for the rest.", "smiles": "OO + O[Si](O)(O)[SiH3] >> O + O[Si](O)(O)O[SiH3]", "free_energy_at_25_C_kJ_per_mol": {"ωB97M-V": -546.9, "PBE0-D3(BJ)": -521.1, "r²SCAN-D4": -536.5, "LC-ωPBE-D3(BJ)": -535.5, "CCSD(T)": -557.8, "ωB97M-V in C-PCM": -549.1}, "energy_without_thermal_terms_by_ωB97M-V_kJ_per_mol": -563.2}, "other_saddles_or_held_points": {"about": "These are the structures' own B3LYP-D4 energies, with no thermal terms, above the reactants' complex. None is on the paths above.", "list": [{"between": ["the products' complex", "a side reaction's product"], "is_a_saddle": true, "energy_kJ_per_mol": 74.2, "changing_bonds_ang": ["Si–O 1.89", "Si–Si 2.45", "Si–O 2.52", "O–O 1.66"]}, {"between": ["the reactants' complex", "a side reaction's product"], "is_a_saddle": true, "energy_kJ_per_mol": 111.2, "changing_bonds_ang": ["Si–O 2.19", "O–H 1.29", "O–H 1.14"]}]}, "starts_in_the_search": 11902, "doubts": ["Some of these results are doubtful; see the notes after them."], "series": ["Si–SiH₃, with OH or SiH₃ on the centre, in which what changes is the number of SiH₃ groups on the centre", "Si–SiH₃, with H or OH on the centre, in which what changes is the number of OH groups on the centre", "Si–SiH₃, with OH or F on the centre, in which what changes is the number of F groups on the centre", "M(OH)₃–M′H₃, in which what changes is the elements M and M′", "Si(OH)₃ bound to a larger piece of Si or SiGe, in which what changes is the group that leaves", "Si(OH)₃ bound to a substituted Si, in which what changes is the group that leaves", "Si(OH)₃ bound to a dopant, in which what changes is the group that leaves", "Si(OH)₃–SiH₃ with each etchant"], "structures_ang": {"the separate cluster": ["O -1.732 -1.015 0.006", "Si -0.203 -0.495 -0.323", "O 0.936 -1.598 0.124", "O -0.298 -0.325 -1.960", "Si 0.374 1.481 0.791", "H -1.951 -1.254 0.920", "H 0.886 -2.505 -0.220", "H 0.492 -0.037 -2.441", "H 0.319 1.281 2.263", "H -0.574 2.564 0.421", "H 1.750 1.904 0.418"], "the reactants' complex": ["O 0.588 -0.176 -1.099", "Si -0.345 -0.708 0.174", "O -1.261 -2.005 -0.252", "O -1.284 0.591 0.519", "Si 0.937 -1.405 2.000", "O -0.632 2.792 -1.066", "O 0.643 2.496 -1.666", "H 1.248 -0.765 -1.497", "H -1.911 -1.921 -0.969", "H -1.123 1.425 0.021", "H 1.839 -0.301 2.422", "H 0.060 -1.771 3.142", "H 1.764 -2.584 1.633", "H -1.236 2.818 -1.832", "H 0.713 1.515 -1.530"], "saddle 1": ["O 1.458 1.787 0.332", "Si 0.470 0.433 0.473", "O 0.574 0.173 2.108", "O 1.428 -0.693 -0.415", "Si -1.483 1.213 -0.526", "O -0.229 -2.341 -0.415", "O -0.797 -1.367 0.518", "H 2.333 1.745 0.750", "H 0.141 -0.643 2.404", "H 2.034 -0.373 -1.102", "H -1.724 0.462 -1.788", "H -2.649 0.996 0.372", "H -1.447 2.664 -0.868", "H -0.813 -2.324 -1.201", "H 0.703 -1.734 -0.640"], "intermediate 1": ["O 1.647 1.347 -0.092", "Si -0.121 0.295 -0.154", "O -0.519 1.341 1.085", "O -0.260 0.859 -1.709", "Si -1.975 -1.200 -0.251", "O 2.289 -1.056 0.335", "O 0.828 -1.102 0.158", "H 1.656 2.038 0.592", "H -1.398 1.227 1.475", "H 0.391 1.513 -2.009", "H -2.183 -1.966 1.012", "H -1.835 -2.198 -1.349", "H -3.248 -0.461 -0.506", "H 2.350 0.698 0.146", "H 2.378 -1.335 1.266"], "saddle 2": ["O 1.720 1.270 0.043", "Si 0.028 0.496 -0.183", "O -0.553 1.540 0.973", "O -0.009 1.085 -1.734", "Si -1.765 -1.191 -0.232", "O 2.331 -1.093 0.456", "O 0.712 -1.009 0.161", "H 1.803 2.012 0.667", "H -1.500 1.511 1.173", "H -0.767 0.838 -2.284", "H -1.972 -1.877 1.070", "H -1.597 -2.225 -1.288", "H -3.044 -0.474 -0.540", "H 2.325 0.514 0.335", "H 2.289 -1.397 1.381"], "the products' complex": ["O -1.215 -0.640 1.282", "Si -1.279 0.267 -0.063", "O -0.853 1.833 0.187", "O -2.829 0.106 -0.557", "Si 1.292 -0.277 -1.785", "O 1.234 -0.998 2.343", "O -0.251 -0.250 -1.210", "H -0.325 -0.771 1.704", "H -1.314 2.335 0.876", "H -3.123 0.601 -1.336", "H 1.724 1.094 -2.145", "H 2.201 -0.824 -0.747", "H 1.316 -1.146 -2.984", "H 1.551 -0.210 2.814", "H 1.871 -1.121 1.620"], "saddle 3": ["O 1.698 -0.064 0.849", "Si 0.613 0.330 -0.334", "O 0.867 1.972 -0.588", "O 0.967 -0.130 -1.878", "Si -1.712 0.902 0.450", "O 0.396 -2.839 -0.002", "O -0.307 -1.243 0.107", "H 2.391 0.591 1.020", "H 0.898 2.549 0.190", "H 0.894 -1.072 -2.091", "H -2.213 1.837 -0.588", "H -2.755 -0.109 0.742", "H -1.361 1.629 1.697", "H 0.653 -2.880 0.937", "H -1.029 -1.473 -0.513"]}, "notes_on_the_results": {"doubts": ["For saddle 3: Its closed shell is unstable: letting the spins polarise lowers PBE0's energy by 0.01 eV in a small basis, but the energies are the closed shell's."]}, "run_times": ["search by a learned potential (OrbMol-v2) plus a model of solvation, 3 runs (11 to 15 atoms): 36 to 915 s each on 16 vCPUs (AMD EPYC).", "convergence of saddles, with the descents to their ends, by B3LYP-D4 in C-PCM water, in PySCF, 5 runs (15 atoms): 375 to 993 s each on 4 vCPUs (AMD EPYC).", "relaxation of the lowest candidates by B3LYP-D4 in C-PCM water, in PySCF, 7 runs (3 to 15 atoms): 17 to 281 s each on 4 vCPUs (AMD EPYC, Intel Xeon).", "vibrations by B3LYP-D4 in C-PCM water, in PySCF, 6 runs (15 atoms): 136 to 182 s each on 16 vCPUs (AMD EPYC, Intel Xeon).", "def2-TZVPD single points in PySCF, in four functionals in SMD water, and in ωB97M-V also in C-PCM and a vacuum, 12 runs (3 to 15 atoms): 18 to 623 s each on 4 vCPUs (AMD EPYC, Intel Xeon).", "vibrations by B3LYP-D4 in C-PCM water, in PySCF, 4 runs (3 to 12 atoms): 7 to 177 s each on 4 vCPUs (AMD EPYC).", "search by a learned potential (OrbMol-v2) plus a model of solvation, 2 runs (3 to 4 atoms): 10 to 60 s each on 4 vCPUs (AMD EPYC)."]}